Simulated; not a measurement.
{"formula": "Ag2HfTi2S6", "space_group": "P-31m", "property": "relaxed structure and formation energy", "method": {"name": "r²SCAN", "program": "dft", "known_error": "On compounds other than oxides and halides in our tests, it missed measured formation enthalpies by 0.06 eV per atom and volumes by 1.6% on average. Its competing phases and elements may have used any of our builds. Put on one zero, their energies agreed within 0.13 meV per atom in nine of ten, but about one magnetic run in fifty ended in another state."}, "notes": ["A learned potential took the relaxation's first steps, and DFT finished it. No distortion of lower symmetry was looked for, except any that an order of spins or orbitals brings, so the crystal may be unstable against one.", "The values with spin–orbit coupling rest on a further run, with no atom moved and the spins started along c. All the others leave it out.", "The hull is built from a list of measured and predicted phases of these elements, in the same method. Most of those were relaxed by a learned potential and then loosely by DFT, which in a few left the potential's cell as it was.", "In our tests the cohesive energies of 22 transition metals missed by 0.4 eV per atom on average, and a compound carries its elements' errors in proportion.", "Our list of phases has no other structure of this formula, so none was compared.", "Its gap is called direct or indirect in the zone of the magnetic cell, which is 4 times as large as the crystal's primitive cell and folds its bands.", "r²SCAN can choose the wrong magnetic order, or give one to a crystal that really has none."], "caution": "Some of these results are doubtful; see the notes after them.", "values": {"formation_energy_eV_per_atom": -1.246, "energy_above_hull_meV_per_atom": 65, "cohesive_energy_eV_per_atom": 4.81, "band_gap_eV": 0.08, "gap_is_direct": false, "least_direct_gap_eV": 0.23, "density_g_per_cm3": 5.3, "volume_Å3_per_atom": 19.43, "magnetic_order": "antiferromagnetic", "kind_of_order_is_decided_in_this_method": false, "net_moment_μB_per_formula_unit": 0.0, "formation_energy_with_spin_orbit_eV_per_atom": -1.245, "band_gap_with_spin_orbit_eV": 0.08, "dimensions_of_bonding": 3, "is_polar": false, "nearest_neighbours_Å": {"Ti–S": 2.5, "Hf–S": 2.52, "Ag–S": 2.73}, "neighbours": {"Ag": "6 S at 2.73 Å and 2 Ti at 3.24 Å [AgS₆ octahedron, angles 81 to 99°]", "Hf": "6 S at 2.52 Å [HfS₆ octahedron]", "Ti": "6 S at 2.50 Å and 2 Ag at 3.24 Å [TiS₆ octahedron]", "S": "2 Ti at 2.50 Å, 1 Hf at 2.52 Å and 2 Ag at 2.73 Å"}, "shortest_distances_of_other_pairs_Å": {"Ag–Ag": 3.56, "Hf–Ti": 3.56, "Ti–Ti": 3.56}, "lowest_mixture_of_other_formulas": [{"formula": "AgTi4S8", "space_group": "C2/m", "share_of_atoms": 0.591, "formation_energy_eV_per_atom": -1.387, "structure_is_by_analogy": true}, {"formula": "HfS2", "space_group": "P-3m1", "share_of_atoms": 0.273, "formation_energy_eV_per_atom": -1.804, "structure_is_from": "the Materials Project"}, {"formula": "Ag", "share_of_atoms": 0.136}], "energy_above_that_mixture_meV_per_atom": 65}, "structure": {"cell": {"a": 6.17, "c": 6.483}, "sites": [["Ag", "2c", "1/3", "2/3", 0], ["Hf", "1b", 0, 0, 0.5], ["Ti", "2d", "1/3", "2/3", 0.5], ["S", "6k", 0.3358, 0, 0.2779]], "relaxed_in": "r²SCAN", "before_relaxation": {"source": "a calculated one from the Alexandria database", "space_group": "P-31m", "cell": {"a": 6.13, "c": 6.575}, "sites": [["Ag", "2c", "1/3", "2/3", 0], ["Hf", "1b", 0, 0, 0.5], ["Ti", "2d", "1/3", "2/3", 0.5], ["S", "6k", 0.3374, 0, 0.2788]]}}, "notes_on_the_results": {"notes": ["Through its 6 S, Ag shares faces with 2 Ti, edges with 3 Ag, and corners with 6 Hf and 6 Ti. Through its 6 S, Hf shares edges with 6 Ti, and corners with 12 Ag. Through its 6 S, Ti shares faces with 2 Ag, edges with 3 Hf and 3 Ti, and corners with 6 Ag.", "The formation energy is relative to fcc Ag, hcp Hf, ω-Ti (lower in r²SCAN than its usual form) and orthorhombic S₈.", "The magnetic order is undecided, since the lowest states are too close to rank with confidence.", "The pattern of the opposed spins is in doubt, since the order that was lowest in rougher runs seems to lack a change of structure by which the ground state gained.", "In its magnetic order, a distortion strains the crystal by up to 0.6% and shifts atoms by up to 0.10 Å, which is averaged out in the structure that is given. Before that averaging, Ti has 6 S at 2.45 to 2.56 Å.", "Spin–orbit coupling changes the gap by at most a third, and on average narrows the direct gaps by under a third of the least one, so the bands are taken not to be inverted by it. Its band edges weren't searched for again with spin–orbit coupling, so its gap with that may be too wide.", "Calculated moments can open a gap as narrow as this crystal's in one that is really a metal, as r²SCAN's do in TaSe₂, though a real gap may also be wider."]}, "run_times": {"relaxation_and_ground_state": ["The learned potential PET-MAD, first guess at the structure, which DFT may not use (11 atoms): 14 s on 4 vCPUs (AMD EPYC).", "r²SCAN single point, 4 runs (11 atoms): from 11 s (294 k-points, light settings) to 22 s (288 k-points, spin-polarised, light settings) on 4 vCPUs, summing to 57 s.", "r²SCAN single point, 19 runs (spin-polarised): from 5 s (11 atoms, 324 k-points, light settings) to 88 s (44 atoms, 128 k-points) on 16 vCPUs (AMD EPYC), summing to 8.7 min.", "r²SCAN relaxation, 4 runs (spin-polarised): from 12 s (11 atoms, 6×6×6 k-mesh, 5 steps) to 96 s (22 atoms, 256 k-points, 5 steps) on 16 vCPUs (AMD EPYC), summing to 4.4 min.", "r²SCAN single point, 4 runs (44 atoms, spin-polarised): from 79 s (128 k-points) to 5.2 min (256 k-points) on 16 vCPUs (Intel Xeon), summing to 11 min.", "r²SCAN relaxation, 3 runs (44 atoms, spin-polarised): from 3.4 min (54 k-points, 7 steps) to 7.4 min (54 k-points, 5 steps) on 16 vCPUs (Intel Xeon), summing to 17 min.", "r²SCAN single point with band energies, 4 runs (44 atoms, spin-polarised): from 46 s (36 k-points, bands at 14 k-points) to 2.6 min (128 k-points, bands at 86 k-points) on 16 vCPUs (AMD EPYC), summing to 6.6 min.", "r²SCAN+SOC single point with band energies (44 atoms, 36 k-points, bands at 14 k-points): 3.2 min on 16 vCPUs (AMD EPYC).", "Together these used 14 vCPU-hours."]}}